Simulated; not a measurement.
{"formula": "Nb2AuZn", "space_group": "P2_1/m", "property": "electric field gradients and quadrupole couplings", "method": {"name": "r²SCAN", "program": "dft", "known_error": "These runs use the DFT code's usual PAW data, as the ground state did."}, "notes": ["The gradients are for atoms at rest. Vzz is the tensor's principal value of largest size. A coupling is the size of eQVzz/h, for the isotope's tabulated quadrupole moment Q (Stone, IAEA, INDC(NDS)-0833, 2021). A site's number counts its element's sites in the structure's order.", "Spin–orbit coupling is left out, which can move the gradients at and beside Au. In our tests it moved some heavy elements' by next to nothing, and Bi's in Bi₂Se₃ by over half.", "The gradients are those of the magnetic state, whose order, uneven filling of the orbitals or slight distortion can give a site a gradient or an asymmetry that the structure's symmetry forbids. Where it makes a site's atoms differ, the largest is given. An NQR line leaves out the hyperfine field of that order, which would split it."], "caution": "Some of these results are doubtful; see the notes after them.", "structure": {"cell": {"a": 5.469, "b": 4.424, "c": 5.707, "beta": 104.5}, "sites": [["Nb", "2e", 0.1341, 0.25, 0.2228], ["Nb", "2e", 0.6286, 0.25, 0.9218], ["Au", "2e", 0.6714, 0.25, 0.4295], ["Zn", "2e", 0.1276, 0.25, 0.7455]], "relaxed_in": "r²SCAN", "starting_structure": "a calculated one from the Alexandria database"}, "values": {"sites": {"Nb1": {"Vzz_1e21_V_per_m2": 5.11, "asymmetry": 0.05, "isotope": "93Nb", "quadrupole_coupling_size_MHz": 39.6, "highest_NQR_line_MHz": 6.59}, "Nb2": {"Vzz_1e21_V_per_m2": -2.95, "asymmetry": 0.27, "isotope": "93Nb", "quadrupole_coupling_size_MHz": 22.8, "highest_NQR_line_MHz": 3.78}, "Au": {"Vzz_1e21_V_per_m2": -16.2, "asymmetry": 0.26, "Vzz_axis": "at 45° to its shortest bond (to Zn)", "isotope": "197Au", "quadrupole_coupling_size_MHz": 214, "highest_NQR_line_MHz": 108}, "Zn": {"Vzz_1e21_V_per_m2": -1.01, "asymmetry": 0.94, "isotope": "67Zn", "quadrupole_coupling_size_MHz": 2.97, "highest_NQR_line_MHz": 0.792}}}, "ground_state": {"method": "r²SCAN", "program": "dft", "energy_above_hull_meV_per_atom": 108, "magnetic_order": "antiferromagnetic", "kind_of_order_is_decided_in_this_method": false}, "notes_on_the_results": {"notes": ["By Löwdin's projections in the DFT code, Au's d orbitals hold 9.57 electrons, and dxy + dx²−y² − (dxz + dyz)/2 − dz² is +0.05, with z along the axis of Vzz. These counts move charge from anions to cations, so they compare only between sites with like neighbours, and to about 0.03 electron. A positive imbalance makes Vzz more positive, but uneven p orbitals, which aren't counted, often outweigh it.", "The gradient at Au is less sure than the known error says. Those of linear gold(I) were 11 to 38% too small, and those of square-planar gold(III) up to 1.9 mm/s off, most of all where the measured one is near zero.", "At Nb1, Nb2 and Zn, a coarser mesh of k-points may change the gradient by up to a quarter, or by 0.04 × 10²¹ V/m² where it is small.", "Where the asymmetry is near 1, Vzz's sign and axis say little.", "The remaining notes are on the crystal's structure and ground state.", "The magnetic order is undecided, since the lowest states are too close to rank with confidence. DFT often gives a metal weak moments that the real one lacks, so this one's may not be real."]}, "run_times": {"this_property": ["r²SCAN single point with electric field gradients (16 atoms, 700 k-points, spin-polarised): 2.6 min on 16 vCPUs (Intel Xeon).", "r²SCAN single point with electric field gradients on a coarser k-mesh as a check (16 atoms, 320 k-points, spin-polarised): 58 s on 16 vCPUs (Intel Xeon).", "r²SCAN single point (16 atoms, 336 k-points, spin-polarised): 2.5 min on 16 vCPUs (Intel Xeon).", "Together these used 96 vCPU-minutes."]}}